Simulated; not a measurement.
{"formula": "Pd16S7", "space_group": "I-43m", "property": "barrier to an atom's migration", "of": {"atom": "S", "mechanism": "interstitial", "path": "the easiest"}, "method": {"name": "r²SCAN in a supercell, on paths from nudged elastic bands in the learned potential PET-OMat", "program": "The DFT code, with UPET 0.3.1 and ASE 3.30 for the paths"}, "notes": ["The barrier is the least energy, above the lowest form of one isolated interstitial, at which the hops that were found join into an endless path. The energy to make the interstitial, its binding to other defects, and zero-point motion are left out.", "The potential's own figures and the hops' lengths come from structures that the learned potential PET-OMat relaxed and DFT didn't. The potential was trained on PBE.", "Within one search, any second potential only recalculates the energies, with no atom moved, and its figures aren't given here.", "An element's sites are numbered in the order in which the structure lists them.", "The search follows a limited number of forms and hops, and can miss a lower path.", "Fixed settings of the search for hops, unless a run says otherwise: BFGS relaxes the defect's forms to 0.015 eV/Å or for 150 steps, whichever comes first. Each hop is first relaxed halfway along, in up to 5 of the roomiest ways past the atoms in between. Only hops that may bear on a barrier, and a few more, get a band, by one of those ways. Another way gets one only if its middle lies below that band's top, so a lower way can be missed. A band starts with 5 to 9 images between its ends, and has springs of 1 eV/Å² and the improved tangent. FIRE moves it to 0.3 eV/Å or for 25 steps, and then, with its top image climbing and looser limits for the others, to 0.04 eV/Å or for 80 steps. A band that passes a resting place is split there. A top image that hasn't settled is then moved on its own, by BFGS. A hop is given up if its ends relax to other places, if over 0.12 eV/Å is left on its top image, or if an atom jumps over 2.2 Å between images. In a larger cell BFGS relaxes each form and saddle to 0.01 eV/Å or for 110 steps, with a saddle kept from moving along its band. Any band still running 120 minutes into the search is stopped, and so is any relaxation at 180 minutes.", "Fixed settings of DFT's correction of a hop: it takes up to 10 quasi-Newton steps, which start from the potential's force constants and move no atom over 0.2 Å. They end once the next is predicted to change the energy by under 0.02 eV, or 0.06 after the last that is allowed, and that change is added. A saddle whose first forces reach 0.15 eV/Å (rms) is also tested by a step off it, if any step is left."], "caution": "Some of these results are doubtful; see the notes after them.", "values": {"barrier_eV": 0.68, "path_crosses_the_crystal": "in all three directions", "hops_calculated_in_DFT": [{"between": "form D and form F", "length_Å": 1.12, "saddle_above_the_lowest_form_eV": 0.61}, {"between": "form E and form F", "atoms_move_by_Å": [1.05, 1.05], "saddle_above_the_lowest_form_eV": 0.68}], "energy_above_the_lowest_form_eV": {"form B": 0.0, "form A": 0.09, "form C": 0.19, "form E": 0.52, "form G": 0.56, "form F": 0.57, "form D": 0.57}, "neighbours_of_the_atom_that_moves_farthest": {"at_the_limiting_saddle": "3 Pd at 2.20 to 2.39 Å and 1 S at 2.30 Å", "nearest_other_atom_there": "Pd at 2.67 Å", "nearest_Pd_there_had_they_not_moved": "1.85 to 2.40 Å"}, "by_the_learned_potential_alone": {"barrier_without_size_correction_eV": 0.76, "energies_along_the_limiting_hop_without_size_correction_eV": [0.53, 0.63, 0.76, 0.73, 0.67, 0.64, 0.63], "limiting_hop_bows_by_Å": 0.0}}, "structure": {"cell": {"a": 8.986}, "sites": [["Pd", "8c", 0.1159, 0.1159, 0.1159], ["Pd", "24g", 0.1692, 0.1692, 0.4175], ["S", "6b", 0, 0.5, 0.5], ["S", "8c", 0.3438, 0.3438, 0.3438]], "relaxed_in": "r²SCAN", "starting_structure": "a measured one from the Crystallography Open Database"}, "ground_state": {"method": "r²SCAN", "program": "dft", "energy_above_hull_meV_per_atom": 0, "magnetic_order": "none"}, "notes_on_the_results": {"notes": ["The supercell has 46 atoms and repeats every 9.0 Å, with the crystal's lattice held. The interstitial is neutral, since the crystal is a metal. PET-MAD was tried first, but didn't reach the saddle of a hop that might decide the barrier.", "As the potential relaxes it in this supercell, without DFT, the interstitial can rest in several forms. Form A is at (0.31, 0.31, 0.57), with 4 Pd at 2.29 to 2.43 Å and 1 S at 2.17 Å (1 atom of Pd has moved 1.3 Å). Form B, which is 0.12 eV higher, is a pair of S atoms 3.18 Å apart, in place of one on a site of S2 (1 atom of Pd has moved 1.7 Å). Form C, which is 0.15 eV higher, is at (0.17, 0.17, 0.17), with 4 Pd at 2.28 to 2.45 Å and 4 S at 2.84 to 3.14 Å (1 atom of Pd has moved 2.0 Å). Form D, which is 0.47 eV higher, is a pair of S atoms 2.17 Å apart, in place of one on a site of S1. Form E, which is 0.54 eV higher, is a pair of S atoms 2.09 Å apart, in place of one on a site of S2. Form F, which is 0.62 eV higher, is at (0.06, 0.06, 0.67), with 7 Pd at 2.45 to 2.74 Å and 2 S at 2.26 to 2.56 Å. Form G, which is 0.64 eV higher, is a pair of S atoms 2.06 Å apart, in place of one on a site of S2.", "The potential's figures are counted from its own lowest form, which it puts 0.12 eV below the one that is lowest in r²SCAN.", "The barrier isn't corrected for the strain between the defect and its periodic copies, which is often worth 0.1 eV. The potential's correction, from a cell of 184 atoms (15.6 Å), wasn't applied, since the potential misses r²SCAN's energy for a form or saddle here by over 0.2 eV.", "On the potential's interstitial and saddle, r²SCAN found forces of 0.14 eV/Å (rms). Relaxing them in r²SCAN moved atoms by up to 0.14 Å. That took 2 steps for the interstitial and 2 steps for the saddle.", "Of 16 candidate hops, the potential has a finished band for 8. With no correction for the cell's size, it has the limiting hop's top at 0.76 eV. The lowest hops that this calculation left to the potential are one from form B to form D, in which 3 atoms move together, by 1.62, 1.12 and 0.75 Å, with its top at 0.61 eV; one from form F to form F, of 1.48 Å along ⟨110⟩, at 0.97 eV; one from form E to form G, in which the interstitial only turns in place, 2 atoms moving by 1.49 and 1.47 Å, at 1.00 eV. Those with no finished band include one from form B to form A, in which 2 atoms move, by 1.67 and 0.75 Å, whose roughly relaxed middle lies at 1.07 eV."]}, "run_times": {"this_property": ["The learned potential PET-MAD, relaxations and nudged elastic bands for an interstitial's hops, then single points of the smaller cell in PET-OMat (47 atoms, at least 24 paths, minima and saddles relaxed again with 185 atoms): 2.1 h on 16 vCPUs (AMD EPYC).", "The learned potential PET-OMat, relaxations and nudged elastic bands for an interstitial's hops, then single points of the smaller cell in PET-MAD (47 atoms, at least 8 paths, minima and saddles relaxed again with 185 atoms): 22 min on 16 vCPUs (AMD EPYC).", "The learned potential PET-OMat, finite-difference Hessian to precondition DFT's steps, 9 runs (47 atoms): 27 to 38 s each on 4 vCPUs (AMD EPYC), summing to 4.7 min.", "r²SCAN single point, 24 runs (47 atoms, 5×5×5 k-mesh): 54 s to 4.0 min each on 16 vCPUs (AMD EPYC), summing to 64 min.", "Together these used 57 vCPU-hours."]}}